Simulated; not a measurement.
{"formula": "C10H20N2O8", "space_group": "Pc", "property": "effective masses", "method": {"name": "r²SCAN+rVV10 without spin–orbit coupling or phonons, as the bare bands' conductivity masses, averaged over each edge's carriers at 300 K", "program": "The DFT code and BoltzTraP2 26.3.1"}, "notes": ["A carrier's mass is the harmonic mean over directions.", "The distance to the next band is the least at one k-point, among the states within 0.1 eV of the edge.", "A density-of-states mass gives the effective density of states at 300 K, and can lie under the conductivity mass where a band isn't parabolic.", "Values are capped at 50 mₑ. A heavier mass is only rough, and the interpolation's noise can make it far too light.", "The remaining notes are on the crystal's structure and ground state.", "In a crystal of molecules, the gap in r²SCAN+rVV10 was typically 35 to 45% narrower than by G₀W₀ in our tests."], "structure": {"cell": {"a": 8.987, "b": 6.738, "c": 11.376, "beta": 114.3}, "sites": [["C", "2a", 0, -0.0005, 0], ["C", "2a", 0.049, 0.2806, 0.1567], ["C", "2a", 0.1986, 0.2071, 0.2715], ["C", "2a", 0.393, 0.2636, 0.675], ["C", "2a", 0.4873, 0.1051, 0.6403], ["C", "2a", 0.5599, 0.4769, 0.1359], ["C", "2a", 0.6551, 0.3646, 0.602], ["C", "2a", 0.7704, 0.2197, 0.985], ["C", "2a", 0.8993, 0.1815, 0.4403], ["C", "2a", 0.9275, 0.1193, 0.0792], ["H", "2a", -0.0114, 0.3873, 0.1956], ["H", "2a", 0.004, 0.0955, 0.9241], ["H", "2a", 0.0912, 0.3637, 0.0939], ["H", "2a", 0.1246, 0.0444, 0.5613], ["H", "2a", 0.2273, 0.4426, 0.8757], ["H", "2a", 0.2207, 0.2139, 0.8856], ["H", "2a", 0.2856, 0.3124, 0.591], ["H", "2a", 0.3554, 0.2064, 0.7482], ["H", "2a", 0.4077, 0.0196, 0.0928], ["H", "2a", 0.4309, 0.4555, 0.2536], ["H", "2a", 0.4561, 0.4227, 0.0517], ["H", "2a", 0.4567, 0.2232, 0.4614], ["H", "2a", 0.5903, 0.0502, 0.7255], ["H", "2a", 0.6025, 0.4027, 0.8125], ["H", "2a", 0.6183, 0.0708, 0.5305], ["H", "2a", 0.6393, 0.3523, 0.1829], ["H", "2a", 0.6931, 0.4187, 0.5285], ["H", "2a", 0.7623, 0.3178, 0.6863], ["H", "2a", 0.9185, 0.464, 0.4293], ["H", "2a", 0.9941, 0.0412, 0.7296], ["O", "2a", 0.1954, 0.3361, 0.9184], ["O", "2a", 0.2054, 0.033, 0.3116], ["O", "2a", 0.3119, 0.3342, 0.3243], ["O", "2a", 0.6357, 0.1733, 0.983], ["O", "2a", 0.7509, 0.1814, 0.385], ["O", "2a", 0.7894, 0.3511, 0.9115], ["O", "2a", 0.8875, 0.0065, 0.6619], ["O", "2a", 0.9898, 0.3434, 0.4557], ["N", "2a", 0.4976, 0.4406, 0.7284], ["N", "2a", 0.5527, 0.1853, 0.5494]], "relaxed_in": "r²SCAN+rVV10", "starting_structure": "a measured one from the Crystallography Open Database"}, "values": {"electron_mass_mₑ": 8.8, "electron_masses_by_direction_mₑ": {"along b": 3.6, "at 6° from c": 17, "at 6° from the normal to the bc plane": "over 50"}, "electron_density_of_states_mass_mₑ": 8.5, "effective_density_of_conduction_states_at_300_K_per_cm3": 6.2e+20, "conduction_bottom_at": "Γ", "distance_to_the_next_conduction_band_eV": 0.0, "hole_mass_mₑ": 15, "hole_masses_by_direction_mₑ": {"at 10° from [101]": 6.3, "at 4° from [10−1]": 41, "along b": "over 50"}, "hole_density_of_states_mass_mₑ": 11, "effective_density_of_valence_states_at_300_K_per_cm3": 8.6e+20, "valence_top_at": "Γ", "distance_to_the_next_valence_band_eV": 0.0}, "ground_state": {"method": "r²SCAN+rVV10", "program": "dft", "energy_above_hull_meV_per_atom": 127, "magnetic_order": "none"}, "notes_on_the_results": {"notes": ["Electrons, whose edge lies at Γ: 3.62 mₑ along b, 17.3 at 6° from c and 130 at 6° from the normal to the bc plane, with a harmonic mean of 8.76. Their density-of-states mass, with all bands and valleys, is 8.53 mₑ. At the edge's own wavevector, the next band lies 0.06 eV higher. Among the states within 0.1 eV of the edge, that vertical distance falls to zero.", "Holes, whose edge lies at Γ: 6.27 mₑ at 10° from [101], 41.2 at 4° from [10−1] and 97 along b, with a harmonic mean of 15.5. Their density-of-states mass, with all bands and valleys, is 10.6 mₑ. At the edge's own wavevector, the next band lies 0.07 eV lower. Among the states within 0.1 eV of the edge, that vertical distance falls to zero."], "on_the_method": {"known_error": "We have no test on crystals of molecules or on bands as narrow as its electrons' and holes', whose masses depend strongly on the functional, and whose real carriers often hop as small polarons."}}, "run_times": {"this_property": ["r²SCAN+rVV10 single point with band energies, 4 runs (80 atoms, 18 k-points): from 30 s (bands at 33 k-points) to 3.6 min (bands at 206 k-points) on 16 vCPUs, summing to 8.7 min.", "BoltzTraP2, band interpolation and Boltzmann transport (80 atoms, 12 bands, 207 irreducible k-points): 3 s on 4 vCPUs (AMD EPYC).", "Together these used 2.3 vCPU-hours."]}}